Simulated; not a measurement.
{"formula": "CuAl2", "space_group": "I4/mcm", "property": "the elastic constants, and the bulk, shear and Young's moduli, in a hybrid", "method": {"name": "small strains in a hybrid, starting from the crystal as relaxed in HSEsol", "program": "dft", "run_in": "HSEsol", "as_run": ["The DFT code strained the relaxed crystal in HSEsol. Its stresses are corrected for a coarse k-mesh by runs of r²SCAN. r²SCAN has next to no gap there, so that correction is rough."], "in_general": "The crystal is strained slightly along each independent direction, in the hybrid that relaxed it and its own magnetic order. Each cell's atoms are relaxed on a coarse k-mesh, and r²SCAN's change of stress on a fine one corrects for that, except in a magnetic or correlated insulator, or where a strain nearly closes r²SCAN's gap. The moduli are Hill's means at 0 K. The DFT code relaxes the crystal and each strained cell's atoms, and gives the stresses. Our own scripts combine them and fit the constants.", "caveats": ["Those differ slightly, which adds to the error of any difference between the runs, and can by itself fail a check."]}, "caution": "Some of these results are doubtful; see the notes after them.", "structure": {"cell": {"a": 6.044, "c": 4.73}, "sites": [["Cu", "4a", 0, 0, 0.25], ["Al", "8h", 0.1593, 0.6593, 0]], "relaxed_in": "HSEsol", "starting_structure": "a measured one from the Crystallography Open Database"}, "values": {"bulk_modulus_in_GPa": 110, "shear_modulus_in_GPa": 38, "Young's_modulus_in_GPa": 102}, "notes_on_the_results": {"notes": ["The DFT code strained the relaxed crystal in HSEsol. Its stresses are corrected for a coarse k-mesh by runs of r²SCAN. r²SCAN has next to no gap there, so that correction is rough.", "Elastic constants in GPa (atoms relaxed under strains of about 2%, x along a and y in the plane of a and b): C₁₁ = 206, C₁₂ = 62.1, C₁₃ = 58.4, C₃₃ = 220, C₄₄ = 14.7, C₆₆ = 59.7.", "A polycrystal, by Hill's mean: bulk modulus 110 GPa, shear modulus 37.9 GPa, Young's modulus 102 GPa, Poisson's ratio 0.35. The crystal is so anisotropic that the mean is only a rough guide, since Reuss's and Voigt's bounds put the shear modulus between 27.8 and 48.0 GPa.", "With 343 k-points on the coarse mesh in place of 216, the bulk and shear moduli are 109 and 40.3 GPa, and single strains' stiffnesses move by up to 32%.", "Held at the hybrid's lattice and not its own, and with its atoms relaxed, r²SCAN gives a bulk modulus of 114 GPa and a shear modulus of 44.2 GPa."], "on_the_method": {"caveats": ["With 343 k-points on the coarse mesh in place of 216, the bulk and shear moduli are 109 and 40.3 GPa, and single strains' stiffnesses move by up to 32%."]}}, "run_times": {"this_calculation": ["r²SCAN relaxation in a fixed cell for the elastic constants, 5 runs (6 atoms, 14×14×14 k-mesh): from 16 s (3 steps) to 52 s (4 steps) on 16 vCPUs, summing to 2.6 min.", "HSEsol relaxation in a fixed cell for the elastic constants, 4 runs (6 atoms, 6×6×6 k-mesh): from 68 s (4 steps) to 5.4 min (5 steps) on 16 vCPUs, summing to 9.8 min.", "r²SCAN single point for the elastic constants, 8 runs (6 atoms): from 4 s (6×6×6 k-mesh) to 6 s (7×7×7 k-mesh) on 4 vCPUs, summing to 43 s.", "r²SCAN single point for the elastic constants, 4 runs (6 atoms, 14×14×14 k-mesh): 5 to 24 s each on 16 vCPUs, summing to 49 s.", "HSEsol single point for the elastic constants, 4 runs (6 atoms, 7×7×7 k-mesh): 51 s to 1.7 min each on 16 vCPUs, summing to 5.4 min.", "Together these used 5.0 vCPU-hours."]}}